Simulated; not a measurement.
{"formula": "Li2MnV(PO4)2(OH)2", "space_group": "P-1", "property": "magnetic ground state among collinear orders", "method": {"name": "r²SCAN+U (U = 1.7 eV on Mn and 1 eV on V)", "program": "dft", "known_error": "On oxides and halides with a U in our tests, it told rightly whether a magnet has a net moment or is an antiferromagnet in 158 of 184, missed measured ordered moments by 0.3 μB on average, and gave an order to 10 of 11 that really have none. Its competing phases and elements may have used any of our builds. Put on one zero, their energies agreed within 0.13 meV per atom in nine of ten, but about one magnetic run in fifty ended in another state."}, "notes": ["The moments are spins alone, and a site's is that within a sphere whose radius is about 0.4 of its atom's shortest bond.", "A label such as O1 counts that element's sites, in the structure's order.", "In our tests on oxides, the gap in r²SCAN with a U missed measured ones by 0.5 eV on average, and was about as often too wide as too narrow."], "caution": "Some of these results are doubtful; see the notes after them.", "values": {"magnetic_order": "antiferromagnetic", "kind_of_order_is_decided_in_this_method": false, "net_moment_μB_per_formula_unit": 0.0, "site_moments_μB": {"Mn": [3.42, -3.42], "V": [1.55, -1.55], "O1": [0.04, -0.04]}, "list_of_orders": [{"order": "the ground state's order (spins opposed in none of the Mn–V pairs at 3.61 Å, all of the Mn–Mn pairs at 5.15 Å and all at 5.37 Å)", "energy_meV_per_magnetic_atom": -0.3}, {"order": "parallel spins", "energy_meV_per_magnetic_atom": 0}, {"order": "spins opposed in none of the Mn–V pairs at 3.61 Å, none of the Mn–Mn pairs at 5.15 Å and all at 5.37 Å", "energy_meV_per_magnetic_atom": 0.6}, {"order": "spins opposed in all of the Mn–V pairs at 3.61 Å, all of the Mn–Mn pairs at 5.15 Å and none at 5.37 Å", "energy_meV_per_magnetic_atom": 18.4}, {"order": "Mn opposed to V (spins opposed in all of the Mn–V pairs at 3.61 Å, none of the Mn–Mn pairs at 5.15 Å and none at 5.37 Å)", "energy_meV_per_magnetic_atom": 21}]}, "structure": {"cell": {"a": 5.148, "b": 5.372, "c": 7.215, "alpha": 104.64, "beta": 110.49, "gamma": 99.29}, "sites": [["Li", "2i", 0.2498, 0.6063, 0.1756], ["Mn", "1a", 0, 0, 0], ["V", "1b", 0, 0, 0.5], ["H", "2i", 0.36, 0.0679, 0.3412], ["P", "2i", 0.3244, 0.6325, 0.769], ["O", "2i", 0.117, 0.6377, 0.8771], ["O", "2i", 0.1611, 0.9529, 0.2713], ["O", "2i", 0.2688, 0.794, 0.6171], ["O", "2i", 0.3135, 0.3434, 0.6535], ["O", "2i", 0.3614, 0.2486, 0.0646]], "relaxed_in": "r²SCAN+U (U = 1.7 eV on Mn and 1 eV on V)", "starting_structure": "a calculated one from the Materials Project"}, "ground_state": {"method": "r²SCAN+U", "program": "dft", "energy_above_hull_meV_per_atom": 10}, "notes_on_the_results": {"notes": ["By their coarse meshes of k-points, the list's energies can be several meV off.", "The magnetic order is undecided, since the lowest states are too close to rank with confidence. One of them has a net moment of 6.0 μB per formula unit, and the values are for another. Spins are parallel out to 3.61 Å, and opposed in all of the Mn–Mn pairs at 5.15 Å and in all of the V–V pairs at 5.15 Å. The spins form alternating (1 −1 0) layers, 4.0 Å apart.", "This is the lowest state found from 13 collinear starts. The list's distances and energies, per Mn or V atom, are from rougher runs with fewer k-points, on the structure relaxed from parallel spins. With the full k-points, and relaxed only where that promised a gain, this state lies 0.3 meV per Mn or V atom below parallel spins. Relaxing this order promised next to no gain, so its structure is the one to which the parallel start relaxed. The gap depends on the order: in r²SCAN+U and on the same k-points, another state, with a net moment of 6.0 μB per formula unit, has a gap that is 0.15 eV narrower. The list leaves out further states, from +1.0 up.", "The electrons with a U may settle in several states, and this is the lowest that a search found in this cell."]}}